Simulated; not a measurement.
{"formula": "Ba3Y2O5Br2", "space_group": "I4/mmm", "property": "band gap", "method": {"name": "HSE06, without phonons or spin–orbit coupling, but for the values that name the coupling", "program": "dft", "known_error": "In our tests on crystals other than halides to which it gave 4 to 6 eV, HSE06 missed 14 measured band gaps by 0.4 eV on average, nearly always too narrow, and 28 edges of absorption by as much, either way."}, "notes": ["Coordinates of k are in the reciprocal axes of the conventional cell."], "values": {"band_gap_eV": 5.21, "gap_type": "indirect, but nearly direct", "valence_top_at": "Γ", "conduction_bottom_at": "zone-boundary point k = (0, 0, 1)", "least_direct_gap_eV": 5.23, "least_direct_gap_at": "zone-boundary point k = (0, 0, 1)", "band_gap_with_spin_orbit_eV": 5.16}, "structure": {"cell": {"a": 4.443, "c": 25.82}, "sites": [["Ba", "2a", 0, 0, 0], ["Ba", "4e", 0, 0, 0.1554], ["Y", "4e", 0, 0, 0.4177], ["O", "2b", 0, 0, 0.5], ["O", "8g", 0, 0.5, 0.0928], ["Br", "4e", 0, 0, 0.2953]], "relaxed_in": "r²SCAN", "starting_structure": "a calculated one from the Open Quantum Materials Database"}, "ground_state": {"method": "r²SCAN", "program": "dft", "energy_above_hull_meV_per_atom": 10, "band_gap_eV": 4.25, "magnetic_order": "none"}, "notes_on_the_results": {"notes": ["At their nearest, the two edges' k-points lie 0.24 Å⁻¹ apart.", "The gap with spin–orbit coupling is HSE06's, less the 0.05 eV that the coupling takes from the gap in r²SCAN on this structure."]}, "run_times": {"this_property": ["HSE06 single point with band energies (12 atoms, 25 k-points, bands at 4 k-points): 11 s on 16 vCPUs (Intel Xeon).", "r²SCAN+SOC single point with band energies (12 atoms, 49 k-points, with a search for the band edges over many further k-points): 25 s on 16 vCPUs (Intel Xeon).", "Together these used 9.6 vCPU-minutes.", "Of these, the runs added for a study of the band edges with spin–orbit coupling (methods run: r²SCAN+SOC) used 6.7 vCPU-minutes.", "A calculation may also rest on runs that weren't added for it."]}}